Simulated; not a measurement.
{"formula": "K3Mn4F12", "space_group": "Im-3m", "property": "orbital make-up of the electronic states", "method": {"name": "r²SCAN+U (U = 1.7 eV on Mn), with Löwdin's projections of the states", "program": "our DFT code", "known_error": "In our tests on eleven compounds of Cr to Ni, VASP's U, which acts on other orbitals than our DFT code's, gave the d states 1 to 9 points more of the valence edge, in one made the lowest empty state another band's, and moved the d states' centre up by up to 0.4 eV and the anion's p down by up to 0.6 in the five where those were compared, while another choice of orbitals often changes a share by 10 to 60% of itself."}, "notes": ["Our DFT code projects the states on free atoms' orbitals, made orthogonal by Löwdin's method, and our own script averages over energy, so counts and shares are approximate.", "A shell's centre is the mean energy of the middle 80% of its filled states, over all its element's atoms, and its marks are the means around their 10% and 90% points. Its count includes its share of the bonds, so a formally empty shell has one too.", "What a shell has below the lowest energy that is counted, as in the 2s bands of N, O and F, is left out, so its count can be short.", "Energies are from the Fermi level, and states are counted down to −12 eV, or −17 for K 3p. A shell may have gaps between its marks, so its centre is a mean and needn't be a level. Weight in a distant band can pull a mark far out, and the centre too.", "The U lowers the filled states of the shell that it acts on and raises the empty ones, so these figures depend on its size.", "Densities of states are of both spins, and are converged to about 5%, except beside narrow peaks and in dips. Those at the Fermi level are averaged over about 0.1 eV, so beside a steep edge they take in its tail.", "The empty d shell of K isn't projected on, though those of Ca, Sr and Ba are. So the other atoms' figures take in part of that weight, and can read up to about a fifth higher than they would beside one of those three.", "The rest of the states lies in shells that aren't named, such as most elements' outer s, or in no orbital, as between the atoms. Most metals' empty p shells aren't projected on, so their neighbours' counts and shares take in part of that weight.", "The remaining notes are on the crystal's structure and ground state.", "r²SCAN+U can choose the wrong magnetic order, or give one to a crystal that really has none."], "caution": "The crystal's structure or ground state is in some doubt; see the notes after the results.", "values": {"filled_shells": {"K 3p": {"electrons_per_atom": 6.0, "centre_eV": -12.92, "lower_mark_eV": -13.0, "upper_mark_eV": -12.9}, "Mn 3d": {"electrons_per_atom": 5.0, "centre_eV": -3.07, "lower_mark_eV": -6.2, "upper_mark_eV": -1.0}, "F 2p": {"electrons_per_atom": 5.7, "centre_eV": -4.94, "lower_mark_eV": -6.5, "upper_mark_eV": -3.5}}, "states_at_the_fermi_level_per_eV_per_atom": 0.15, "mean_states_per_eV_per_atom_in_ranges_from_the_fermi_level": {"−1.5 to 0 eV": 0.15, "−0.3 to 0 eV": 0.16, "0 to 0.3 eV": 0.16, "0 to 1.5 eV": 0.035}, "shares_at_the_fermi_level_percent": {"Mn 3d": 62, "F 2p": 37, "the rest": 2}, "states_at_the_fermi_level_per_eV_per_atom_of_its_element": {"Mn 3d": 0.44, "F 2p": 0.088}}, "structure": {"cell": {"a": 8.222}, "sites": [["K", "6b", 0, 0.5, 0.5], ["Mn", "8c", 0.25, 0.25, 0.25], ["F", "24h", 0, 0.2574, 0.2574]], "relaxed_in": "r²SCAN+U (U = 1.7 eV on Mn)", "starting_structure": "a calculated one from the Alexandria database"}, "ground_state": {"method": "r²SCAN+U", "program": "our DFT code", "energy_above_hull_meV_per_atom": 0, "magnetic_order": "ferromagnetic"}, "notes_on_the_results": {"notes": ["Within 1.5 eV of the Fermi level the density of states, per eV and atom and averaged over about 0.1 eV, is highest (0.18) at −0.75 eV. Within 1.5 eV of the Fermi level it is lowest (0.000) at the upper end of that range.", "The remaining notes are on the crystal's structure and ground state.", "The electrons with a U may settle in several states, and this is the lowest that a search found in this cell.", "The crystal comes out as a metal with its U, which suits insulators: a U favours moments, and an order of charges or orbitals that would open a gap can be missed."]}, "run_times": {"this_property": ["Our DFT code, r²SCAN+U single point with density of states (19 atoms, 6×6×6 k-mesh, 12×12×12 k-mesh for the density of states, spin-polarised): 72 s on 16 vCPUs (Intel Xeon)."]}}